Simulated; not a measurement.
{"material": "amorphous Si₁O₀.₈N₀.₈ on In₂AsP", "family": "amorphous insulators on silicon, germanium and other cubic channels", "design": {"channel": "In2AsP", "host": "Si", "guest": null, "share": 0.2, "nitrogen": 0.5}, "what": "one periodic stack of amorphous Si₁O₀.₈N₀.₈ and In₂AsP(001), with two interfaces", "formula": "In48As20N60O60P20Si69", "method": "A stack is periodic, with two abrupt interfaces on In₂AsP(001), and has no native oxide, interlayer, hydrogen or fixed charge. Both of the channel's faces end in In. The insulator has just enough extra anions to take the electrons of the faces' cut bonds. The channel is an unstrained, ordered cell of eight atoms, and not a random alloy. The insulator was melted and quenched between the faces by the learned potential PET-MAD, with every mass set to 25 u, under restraints that keep the channel whole, its back bonds free of anions, the anions apart and the film unpolarised. Then r²SCAN relaxed it for up to about eight steps at one k-point, with the channel's inner planes held, and lined up the two sides by the potentials at their atoms. The insulator's edges are medians over 5 cells of the glass alone, which PET-MAD quenched and r²SCAN relaxed. They are from PBE0 with 1/ε∞ of exact exchange, in one snapshot of PET-MAD's zero-point and 300 K vibrations. The channel's edges are HSE06's at r²SCAN's lattice, with the valence edge raised as spin–orbit coupling raises r²SCAN's. The code is our DFT code, but for the channel's lattice and spin–orbit shift and the glass's ε∞, which are VASP's.", "check_against_measurements": {"summary": "This method failed its check, against internal photoemission from one group on 12 channels and photoemission from seven groups on silicon. Between channels, a change in the insulator's conduction edge over the channel's valence edge was 0.68 eV off (root mean square), where 0.5 was allowed and predicting no change gives 0.70. A change of insulator was 0.69 eV off for electrons, against 0.64, and 0.87 for holes, against 0.92. Without silica, both were about twice as far off as predicting no change. Against internal photoemission, the conduction edges of insulators other than silica lay 0.5 eV too low on silicon, on average, and 0.5 eV too high on germanium. Barriers for holes were 0.7 eV too high on average, and Al₂O₃'s and HfO₂'s on silicon 0.9 to 2.3 eV too high. Nine of the alloy channels weren't compared, SiGe among them. The channel's gap, which the barrier for electrons subtracts, is unchecked, as are the density, the permittivity and the bonds.", "properties": {}}, "caveats": ["The potential feels no long-range field, and it sets where the ions near the interface end up, and so the interface's dipole. Melting eight pairs again in r²SCAN moved their mean barriers by up to 0.7 eV, and the standard errors leave that out.", "A stack has a gap if r²SCAN gives it over 0.3 eV at its one k-point. The others are averaged in, and the mean is unsound if they are the majority.", "By our own rule, a cell is partly crystallised if its cations' strongest Bragg peak is over half a perfect crystal's. Glassy ones have 0.15 to 0.4 of it, and some lie between.", "The hybrid's gaps of these glasses can miss those of real films by about 2 eV either way. Silica's is 9.9 eV against a measured 8.9 (Afanas'ev and Stesmans, 2000)."], "this_stack": {"electron_barrier_ev": 4.48, "hole_barrier_ev": 1.205, "r2scan_gap_at_one_k_point_ev": 0.198}, "mean_of_all_stacks": {"electron_barrier_ev": 3.92, "hole_barrier_ev": 1.765, "percent_with_a_gap": 50.0}, "partly_crystallised": false, "strongest_bragg_peak_of_the_cations": 0.182, "mean_atom_of_the_channel_faces": {"bonds_to_insulator_anions": 1.875, "bonds_to_insulator_cations": 0.25, "bonds_along_the_face": 0.0, "share_with_under_four_bonds": 0.25}, "largest_force_left_ev_angstrom": 0.131, "quench_ps": 13.8, "structure_from_learned_potential": {"lattice_angstrom": [[12.012, 0.0, 0.0], [0.0, 12.012, 0.0], [0.0, 0.0, 35.228]], "sites_fractional": [["In", 0.9819, 0.9521, 0.4315], ["In", 0.2284, 0.2375, 0.4453], ["In", 0.9807, 0.4686, 0.4312], ["In", 0.2438, 0.7298, 0.3993], ["In", 0.4759, 0.9516, 0.4329], ["In", 0.7332, 0.2266, 0.4264], ["In", 0.5415, 0.5206, 0.4264], ["In", 0.7283, 0.7519, 0.419], ["P", 0.1219, 0.3604, 0.3912], ["As", 0.3679, 0.1227, 0.3955], ["P", 0.1051, 0.8702, 0.3755], ["As", 0.3921, 0.5982, 0.3765], ["P", 0.6289, 0.3691, 0.3841], ["As", 0.8818, 0.1109, 0.3886], ["P", 0.6094, 0.8784, 0.3787], ["As", 0.8731, 0.6164, 0.3868], ["In", 0.0032, 0.2441, 0.3431], ["In", 0.2459, 0.0048, 0.3436], ["In", 0.9904, 0.7366, 0.3381], ["In", 0.2358, 0.4851, 0.3413], ["In", 0.4958, 0.2441, 0.3444], ["In", 0.7447, 0.0, 0.3413], ["In", 0.5017, 0.7466, 0.3375], ["In", 0.7444, 0.4967, 0.3408], ["P", 0.125, 0.125, 0.2983], ["As", 0.375, 0.375, 0.2983], ["P", 0.125, 0.625, 0.2983], ["As", 0.375, 0.875, 0.2983], ["P", 0.625, 0.125, 0.2983], ["As", 0.875, 0.375, 0.2983], ["P", 0.625, 0.625, 0.2983], ["As", 0.875, 0.875, 0.2983], ["In", 0.004, 0.0, 0.2557], ["In", 0.246, 0.25, 0.2557], ["In", 0.004, 0.5, 0.2557], ["In", 0.246, 0.75, 0.2557], ["In", 0.504, 0.0, 0.2557], ["In", 0.746, 0.25, 0.2557], ["In", 0.504, 0.5, 0.2557], ["In", 0.746, 0.75, 0.2557], ["P", 0.125, 0.375, 0.2131], ["As", 0.375, 0.125, 0.2131], ["P", 0.125, 0.875, 0.2131], ["As", 0.375, 0.625, 0.2131], ["P", 0.625, 0.375, 0.2131], ["As", 0.875, 0.125, 0.2131], ["P", 0.625, 0.875, 0.2131], ["As", 0.875, 0.625, 0.2131], ["In", 0.004, 0.25, 0.1705], ["In", 0.246, 0.0, 0.1705], ["In", 0.004, 0.75, 0.1705], ["In", 0.246, 0.5, 0.1705], ["In", 0.504, 0.25, 0.1705], ["In", 0.746, 0.0, 0.1705], ["In", 0.504, 0.75, 0.1705], ["In", 0.746, 0.5, 0.1705], ["P", 0.125, 0.125, 0.1279], ["As", 0.375, 0.375, 0.1279], ["P", 0.125, 0.625, 0.1279], ["As", 0.375, 0.875, 0.1279], ["P", 0.625, 0.125, 0.1279], ["As", 0.875, 0.375, 0.1279], ["P", 0.625, 0.625, 0.1279], ["As", 0.875, 0.875, 0.1279], ["In", 0.0023, 0.0054, 0.0875], ["In", 0.2463, 0.2452, 0.0859], ["In", 0.9958, 0.5081, 0.087], ["In", 0.2555, 0.7449, 0.0886], ["In", 0.4984, 0.0071, 0.082], ["In", 0.741, 0.2543, 0.0845], ["In", 0.5189, 0.4939, 0.0861], ["In", 0.7365, 0.7564, 0.0833], ["P", 0.1252, 0.3832, 0.0494], ["As", 0.3628, 0.1266, 0.0366], ["P", 0.1458, 0.8901, 0.0518], ["As", 0.4083, 0.648, 0.0481], ["P", 0.6438, 0.391, 0.0392], ["As", 0.8852, 0.1347, 0.043], ["P", 0.625, 0.8834, 0.0317], ["As", 0.882, 0.6454, 0.0417], ["In", 0.9922, 0.2945, 0.0041], ["In", 0.2208, 0.9866, 0.9929], ["In", 0.0532, 0.7517, 0.0103], ["In", 0.2615, 0.5164, 0.0182], ["In", 0.4715, 0.3034, 0.0124], ["In", 0.7864, 0.9907, 0.9996], ["In", 0.4732, 0.7757, 0.9907], ["In", 0.8075, 0.5305, 0.985], ["O", 0.8278, 0.4308, 0.8998], ["O", 0.5352, 0.9133, 0.7974], ["O", 0.973, 0.5978, 0.7158], ["Si", 0.0406, 0.196, 0.9088], ["Si", 0.3729, 0.1048, 0.6532], ["O", 0.7099, 0.7468, 0.5179], ["O", 0.4853, 0.4746, 0.8454], ["O", 0.5216, 0.1716, 0.904], ["Si", 0.4379, 0.712, 0.5629], ["O", 0.8325, 0.4215, 0.5311], ["Si", 0.9041, 0.7019, 0.9229], ["N", 0.717, 0.2379, 0.9362], ["N", 0.2999, 0.345, 0.9147], ["N", 0.0086, 0.9655, 0.7008], ["Si", 0.0156, 0.7016, 0.5561], ["Si", 0.6327, 0.7127, 0.6984], ["Si", 0.3758, 0.9131, 0.9164], ["Si", 0.1196, 0.0945, 0.5239], ["Si", 0.4936, 0.3486, 0.5822], ["Si", 0.7968, 0.5605, 0.8901], ["Si", 0.7005, 0.4529, 0.5614], ["Si", 0.1778, 0.3376, 0.5342], ["Si", 0.593, 0.7385, 0.4909], ["O", 0.9578, 0.5766, 0.5572], ["Si", 0.3956, 0.4204, 0.9405], ["N", 0.9553, 0.8324, 0.9084], ["O", 0.0925, 0.2586, 0.9515], ["Si", 0.3382, 0.4574, 0.7354], ["Si", 0.5695, 0.0622, 0.8826], ["Si", 0.7712, 0.6626, 0.7677], ["Si", 0.8343, 0.3272, 0.9296], ["Si", 0.365, 0.684, 0.8172], ["Si", 0.0076, 0.5894, 0.761], ["O", 0.2902, 0.1207, 0.6911], ["N", 0.7846, 0.7953, 0.5888], ["Si", 0.1429, 0.7556, 0.7978], ["N", 0.7113, 0.7706, 0.7879], ["Si", 0.4518, 0.9455, 0.5962], ["Si", 0.2239, 0.8384, 0.4669], ["O", 0.0028, 0.6568, 0.9514], ["N", 0.7596, 0.9624, 0.5236], ["O", 0.486, 0.9629, 0.8943], ["N", 0.3667, 0.0424, 0.5572], ["O", 0.7358, 0.5403, 0.595], ["Si", 0.8123, 0.3137, 0.4985], ["Si", 0.359, 0.67, 0.9107], ["O", 0.3109, 0.558, 0.8173], ["Si", 0.2875, 0.1596, 0.58], ["N", 0.4699, 0.4592, 0.4752], ["N", 0.4236, 0.4181, 0.6964], ["Si", 0.0793, 0.147, 0.7968], ["N", 0.5776, 0.8772, 0.4782], ["O", 0.4145, 0.4188, 0.7737], ["Si", 0.7064, 0.5661, 0.6392], ["Si", 0.5784, 0.7974, 0.7772], ["Si", 0.34, 0.4829, 0.5783], ["N", 0.0867, 0.0759, 0.7545], ["Si", 0.6487, 0.789, 0.6062], ["O", 0.1274, 0.4806, 0.9393], ["N", 0.6497, 0.0851, 0.4599], ["O", 0.8518, 0.2037, 0.5216], ["O", 0.3198, 0.3359, 0.8377], ["N", 0.8767, 0.135, 0.7263], ["N", 0.4629, 0.2222, 0.4975], ["N", 0.9404, 0.8083, 0.533], ["Si", 0.0289, 0.9487, 0.7482], ["Si", 0.1616, 0.3582, 0.9256], ["O", 0.8983, 0.8459, 0.8338], ["Si", 0.4694, 0.6618, 0.7408], ["Si", 0.4026, 0.3573, 0.4991], ["Si", 0.989, 0.9565, 0.9317], ["O", 0.9453, 0.18, 0.8004], ["N", 0.984, 0.0376, 0.5256], ["Si", 0.6965, 0.957, 0.4754], ["O", 0.3461, 0.9849, 0.9543], ["Si", 0.2959, 0.9193, 0.5426], ["Si", 0.9107, 0.8203, 0.7889], ["O", 0.8007, 0.8986, 0.4509], ["O", 0.0104, 0.7442, 0.5997], ["O", 0.1393, 0.2688, 0.795], ["O", 0.6317, 0.3843, 0.7275], ["O", 0.9135, 0.9389, 0.6303], ["O", 0.0096, 0.2886, 0.7385], ["Si", 0.9041, 0.8075, 0.6184], ["Si", 0.8935, 0.9122, 0.6767], ["Si", 0.5972, 0.2789, 0.9141], ["Si", 0.6153, 0.4412, 0.846], ["N", 0.5922, 0.1076, 0.5373], ["Si", 0.9695, 0.7708, 0.863], ["O", 0.6234, 0.4717, 0.6566], ["O", 0.3126, 0.8687, 0.5006], ["Si", 0.1839, 0.0369, 0.873], ["N", 0.2527, 0.1335, 0.6241], ["Si", 0.6099, 0.0234, 0.7982], ["O", 0.5519, 0.7092, 0.5884], ["Si", 0.0434, 0.9042, 0.5199], ["O", 0.0161, 0.4629, 0.7763], ["Si", 0.381, 0.4424, 0.8173], ["O", 0.6385, 0.3862, 0.8054], ["Si", 0.6724, 0.0165, 0.5623], ["O", 0.2758, 0.7748, 0.7989], ["N", 0.179, 0.6448, 0.9913], ["O", 0.8877, 0.347, 0.4623], ["Si", 0.1358, 0.6166, 0.9473], ["N", 0.5456, 0.7876, 0.7285], ["N", 0.3793, 0.8396, 0.5723], ["O", 0.1419, 0.1269, 0.4797], ["N", 0.683, 0.2938, 0.4835], ["O", 0.2784, 0.1376, 0.8758], ["O", 0.521, 0.3618, 0.9398], ["Si", 0.7938, 0.1202, 0.9202], ["N", 0.9017, 0.2141, 0.9087], ["N", 0.7832, 0.6315, 0.9348], ["Si", 0.0138, 0.1111, 0.7114], ["N", 0.6298, 0.346, 0.5774], ["N", 0.7728, 0.9399, 0.6979], ["Si", 0.9673, 0.4817, 0.5249], ["O", 0.8051, 0.3231, 0.7672], ["N", 0.0717, 0.056, 0.9058], ["N", 0.1607, 0.9627, 0.5439], ["O", 0.6927, 0.5461, 0.8605], ["N", 0.1354, 0.7026, 0.5325], ["O", 0.1247, 0.6418, 0.7745], ["O", 0.4055, 0.5501, 0.9247], ["N", 0.1055, 0.7596, 0.8464], ["Si", 0.2198, 0.774, 0.8751], ["N", 0.416, 0.7818, 0.935], ["O", 0.2423, 0.3238, 0.662], ["O", 0.3049, 0.8755, 0.431], ["O", 0.442, 0.2263, 0.6542], ["O", 0.7006, 0.0487, 0.8956], ["Si", 0.8782, 0.6516, 0.6889], ["N", 0.9044, 0.7684, 0.6655], ["O", 0.2214, 0.4272, 0.5668], ["N", 0.4864, 0.6733, 0.5181], ["N", 0.2122, 0.6836, 0.9139], ["N", 0.0182, 0.5463, 0.4843], ["Si", 0.5599, 0.4606, 0.6978], ["O", 0.6429, 0.5199, 0.527], ["N", 0.1777, 0.2004, 0.5514], ["N", 0.3612, 0.4119, 0.9863], ["N", 0.1201, 0.2908, 0.8839], ["N", 0.8793, 0.3794, 0.9713], ["Si", 0.2015, 0.1938, 0.6647], ["O", 0.0739, 0.1778, 0.6771], ["N", 0.4818, 0.6932, 0.7894], ["N", 0.6215, 0.656, 0.4531], ["N", 0.0548, 0.8452, 0.7775], ["N", 0.864, 0.0207, 0.9468], ["O", 0.7666, 0.6876, 0.7183], ["N", 0.3543, 0.7197, 0.8645], ["O", 0.352, 0.5982, 0.7352], ["N", 0.4112, 0.2336, 0.5737], ["N", 0.4071, 0.4174, 0.6152], ["Si", 0.7019, 0.4055, 0.7657], ["Si", 0.7888, 0.0222, 0.735], ["N", 0.2529, 0.9134, 0.8863], ["N", 0.5665, 0.5925, 0.7142], ["N", 0.4354, 0.4368, 0.5435], ["O", 0.1262, 0.0638, 0.8313], ["N", 0.0897, 0.8916, 0.474], ["N", 0.6966, 0.0634, 0.7678], ["Si", 0.3767, 0.3474, 0.6574], ["N", 0.1998, 0.6977, 0.4572], ["O", 0.35, 0.6169, 0.5782], ["O", 0.0645, 0.9212, 0.9693], ["Si", 0.2625, 0.2736, 0.8731], ["O", 0.886, 0.937, 0.7642], ["Si", 0.4576, 0.1458, 0.5397], ["O", 0.0454, 0.3723, 0.5308], ["Si", 0.8997, 0.2341, 0.7599], ["Si", 0.1188, 0.6445, 0.4904], ["Si", 0.5132, 0.5309, 0.5139], ["O", 0.8245, 0.5565, 0.6621], ["Si", 0.8571, 0.0782, 0.5379], ["O", 0.6312, 0.341, 0.8759], ["Si", 0.8005, 0.8222, 0.5399], ["N", 0.9064, 0.6781, 0.7801], ["N", 0.9067, 0.6474, 0.8772], ["Si", 0.106, 0.3641, 0.7614], ["N", 0.6591, 0.7079, 0.6498], ["N", 0.2617, 0.3454, 0.4947], ["Si", 0.6045, 0.181, 0.4931], ["N", 0.2113, 0.414, 0.7386], ["N", 0.5981, 0.9229, 0.5894], ["N", 0.4359, 0.9921, 0.639], ["O", 0.5769, 0.0844, 0.8371], ["O", 0.7421, 0.5331, 0.7693], ["O", 0.7865, 0.0786, 0.5783]]}, "structure_after_r2scan": {"lattice_angstrom": [[12.012, 0.0, 0.0], [0.0, 12.012, 0.0], [0.0, 0.0, 35.228]], "sites_fractional": [["In", 0.9841, 0.949, 0.4316], ["In", 0.2275, 0.2351, 0.4464], ["In", 0.9799, 0.465, 0.4314], ["In", 0.2434, 0.7276, 0.3995], ["In", 0.4765, 0.9478, 0.4333], ["In", 0.7322, 0.2213, 0.4259], ["In", 0.545, 0.5145, 0.4267], ["In", 0.729, 0.7511, 0.4189], ["P", 0.123, 0.3592, 0.391], ["As", 0.3671, 0.12, 0.3963], ["P", 0.1051, 0.8682, 0.375], ["As", 0.3923, 0.5961, 0.3774], ["P", 0.6301, 0.3654, 0.3832], ["As", 0.8834, 0.1081, 0.3888], ["P", 0.6088, 0.8767, 0.3781], ["As", 0.8737, 0.6148, 0.3871], ["In", 0.0024, 0.2437, 0.3438], ["In", 0.2459, 0.0044, 0.3442], ["In", 0.989, 0.7348, 0.3382], ["In", 0.2358, 0.485, 0.3419], ["In", 0.4931, 0.2419, 0.345], ["In", 0.7446, 0.9996, 0.3418], ["In", 0.4995, 0.7442, 0.338], ["In", 0.7445, 0.4965, 0.3411], ["P", 0.125, 0.125, 0.2983], ["As", 0.375, 0.375, 0.2983], ["P", 0.125, 0.625, 0.2983], ["As", 0.375, 0.875, 0.2983], ["P", 0.625, 0.125, 0.2983], ["As", 0.875, 0.375, 0.2983], ["P", 0.625, 0.625, 0.2983], ["As", 0.875, 0.875, 0.2983], ["In", 0.004, 0.0, 0.2557], ["In", 0.246, 0.25, 0.2557], ["In", 0.004, 0.5, 0.2557], ["In", 0.246, 0.75, 0.2557], ["In", 0.504, 0.0, 0.2557], ["In", 0.746, 0.25, 0.2557], ["In", 0.504, 0.5, 0.2557], ["In", 0.746, 0.75, 0.2557], ["P", 0.125, 0.375, 0.2131], ["As", 0.375, 0.125, 0.2131], ["P", 0.125, 0.875, 0.2131], ["As", 0.375, 0.625, 0.2131], ["P", 0.625, 0.375, 0.2131], ["As", 0.875, 0.125, 0.2131], ["P", 0.625, 0.875, 0.2131], ["As", 0.875, 0.625, 0.2131], ["In", 0.004, 0.25, 0.1705], ["In", 0.246, 0.0, 0.1705], ["In", 0.004, 0.75, 0.1705], ["In", 0.246, 0.5, 0.1705], ["In", 0.504, 0.25, 0.1705], ["In", 0.746, 0.0, 0.1705], ["In", 0.504, 0.75, 0.1705], ["In", 0.746, 0.5, 0.1705], ["P", 0.125, 0.125, 0.1279], ["As", 0.375, 0.375, 0.1279], ["P", 0.125, 0.625, 0.1279], ["As", 0.375, 0.875, 0.1279], ["P", 0.625, 0.125, 0.1279], ["As", 0.875, 0.375, 0.1279], ["P", 0.625, 0.625, 0.1279], ["As", 0.875, 0.875, 0.1279], ["In", 0.0002, 0.0075, 0.0868], ["In", 0.2459, 0.2457, 0.085], ["In", 0.9954, 0.5087, 0.0864], ["In", 0.2538, 0.747, 0.0875], ["In", 0.4972, 0.0077, 0.0812], ["In", 0.7396, 0.2559, 0.0834], ["In", 0.5175, 0.4952, 0.0852], ["In", 0.7355, 0.7575, 0.0826], ["P", 0.1237, 0.3845, 0.0481], ["As", 0.3625, 0.1285, 0.0349], ["P", 0.1457, 0.8948, 0.0506], ["As", 0.4079, 0.651, 0.0469], ["P", 0.643, 0.394, 0.0377], ["As", 0.8852, 0.138, 0.0412], ["P", 0.623, 0.8846, 0.0307], ["As", 0.8822, 0.6473, 0.0409], ["In", 0.9889, 0.2987, 0.0016], ["In", 0.2174, 0.9914, 0.9908], ["In", 0.0521, 0.7568, 0.0091], ["In", 0.2582, 0.5206, 0.0167], ["In", 0.4696, 0.3076, 0.0101], ["In", 0.783, 0.9974, 0.9974], ["In", 0.4679, 0.7786, 0.9885], ["In", 0.8081, 0.5369, 0.9829], ["O", 0.8224, 0.4395, 0.8981], ["O", 0.5327, 0.9144, 0.7947], ["O", 0.9735, 0.5999, 0.7143], ["Si", 0.0369, 0.2021, 0.9065], ["Si", 0.3731, 0.1018, 0.6533], ["O", 0.7127, 0.7425, 0.5162], ["O", 0.4776, 0.4856, 0.8444], ["O", 0.5183, 0.1783, 0.9002], ["Si", 0.4393, 0.7083, 0.5622], ["O", 0.8329, 0.4171, 0.5296], ["Si", 0.9022, 0.7096, 0.9213], ["N", 0.7131, 0.2452, 0.9333], ["N", 0.2954, 0.3523, 0.913], ["N", 0.0088, 0.9704, 0.6982], ["Si", 0.0157, 0.6971, 0.5556], ["Si", 0.6312, 0.7113, 0.6975], ["Si", 0.3731, 0.9186, 0.9143], ["Si", 0.1194, 0.0917, 0.5242], ["Si", 0.4951, 0.343, 0.5819], ["Si", 0.792, 0.5699, 0.889], ["Si", 0.6991, 0.4486, 0.5613], ["Si", 0.1784, 0.3347, 0.5347], ["Si", 0.5944, 0.733, 0.4904], ["O", 0.9558, 0.5731, 0.5564], ["Si", 0.3913, 0.4253, 0.9392], ["N", 0.953, 0.8397, 0.9064], ["O", 0.088, 0.2645, 0.9494], ["Si", 0.3354, 0.4582, 0.7337], ["Si", 0.5666, 0.0676, 0.8797], ["Si", 0.772, 0.664, 0.7662], ["Si", 0.8304, 0.3341, 0.9271], ["Si", 0.3611, 0.6881, 0.8155], ["Si", 0.0082, 0.5958, 0.7596], ["O", 0.2901, 0.1211, 0.6909], ["N", 0.7851, 0.7915, 0.5877], ["Si", 0.1428, 0.7623, 0.796], ["N", 0.7036, 0.7651, 0.7863], ["Si", 0.4522, 0.9416, 0.5964], ["Si", 0.2241, 0.8345, 0.4673], ["O", 0.0004, 0.6651, 0.9501], ["N", 0.7599, 0.9583, 0.5227], ["O", 0.4836, 0.9688, 0.8925], ["N", 0.3656, 0.0383, 0.5568], ["O", 0.7345, 0.5364, 0.5943], ["Si", 0.8108, 0.3104, 0.4973], ["Si", 0.3553, 0.6745, 0.909], ["O", 0.3025, 0.5638, 0.8151], ["Si", 0.2883, 0.156, 0.5801], ["N", 0.4699, 0.4542, 0.4747], ["N", 0.4251, 0.415, 0.6959], ["Si", 0.0792, 0.1504, 0.7948], ["N", 0.5794, 0.8711, 0.4769], ["O", 0.4108, 0.4245, 0.7727], ["Si", 0.7068, 0.5632, 0.6388], ["Si", 0.5733, 0.7967, 0.7751], ["Si", 0.3423, 0.4789, 0.5786], ["N", 0.0865, 0.0815, 0.7519], ["Si", 0.6498, 0.7855, 0.6058], ["O", 0.1226, 0.4864, 0.9382], ["N", 0.6467, 0.0798, 0.4585], ["O", 0.8492, 0.1989, 0.5197], ["O", 0.3169, 0.3418, 0.8361], ["N", 0.8757, 0.1397, 0.7246], ["N", 0.4611, 0.2174, 0.4966], ["N", 0.9412, 0.8034, 0.5315], ["Si", 0.0295, 0.9541, 0.7456], ["Si", 0.1574, 0.3645, 0.9238], ["O", 0.8961, 0.8531, 0.8313], ["Si", 0.4663, 0.6608, 0.7387], ["Si", 0.4021, 0.3533, 0.4992], ["Si", 0.9861, 0.9641, 0.9298], ["O", 0.9453, 0.1791, 0.7992], ["N", 0.9833, 0.0347, 0.5252], ["Si", 0.6967, 0.9533, 0.4749], ["O", 0.3434, 0.9897, 0.9525], ["Si", 0.2952, 0.9149, 0.543], ["Si", 0.9145, 0.8271, 0.7867], ["O", 0.8009, 0.8983, 0.4494], ["O", 0.0112, 0.742, 0.5987], ["O", 0.1374, 0.273, 0.7936], ["O", 0.6347, 0.3833, 0.727], ["O", 0.9158, 0.9378, 0.6275], ["O", 0.0024, 0.2985, 0.7388], ["Si", 0.9053, 0.8056, 0.6175], ["Si", 0.8935, 0.9161, 0.6743], ["Si", 0.5926, 0.2854, 0.9115], ["Si", 0.6082, 0.4551, 0.8451], ["N", 0.5906, 0.101, 0.5358], ["Si", 0.9659, 0.7781, 0.861], ["O", 0.6251, 0.4681, 0.6561], ["O", 0.3128, 0.8654, 0.5007], ["Si", 0.1823, 0.0427, 0.8711], ["N", 0.2527, 0.1304, 0.6241], ["Si", 0.6073, 0.0243, 0.7952], ["O", 0.5545, 0.7065, 0.5866], ["Si", 0.0425, 0.9016, 0.5196], ["O", 0.0181, 0.4715, 0.7767], ["Si", 0.3752, 0.45, 0.8158], ["O", 0.6345, 0.4096, 0.8038], ["Si", 0.6719, 0.0131, 0.5618], ["O", 0.2749, 0.7824, 0.7979], ["N", 0.1779, 0.651, 0.9898], ["O", 0.887, 0.3424, 0.4609], ["Si", 0.1329, 0.6227, 0.9459], ["N", 0.5414, 0.7864, 0.7262], ["N", 0.3804, 0.8357, 0.5718], ["O", 0.1395, 0.1241, 0.4797], ["N", 0.682, 0.2888, 0.4817], ["O", 0.2754, 0.1444, 0.8744], ["O", 0.5159, 0.3649, 0.9384], ["Si", 0.7901, 0.1277, 0.9177], ["N", 0.8981, 0.2211, 0.9061], ["N", 0.7817, 0.639, 0.9338], ["Si", 0.0116, 0.115, 0.7093], ["N", 0.6307, 0.3387, 0.5756], ["N", 0.772, 0.9481, 0.6935], ["Si", 0.9668, 0.4775, 0.5246], ["O", 0.7958, 0.3143, 0.7703], ["N", 0.0691, 0.0623, 0.9036], ["N", 0.1602, 0.9588, 0.5432], ["O", 0.6849, 0.5588, 0.8607], ["N", 0.136, 0.6954, 0.5322], ["O", 0.1254, 0.6513, 0.7713], ["O", 0.4023, 0.5555, 0.9241], ["N", 0.1024, 0.7649, 0.8445], ["Si", 0.216, 0.7791, 0.8735], ["N", 0.4132, 0.7869, 0.9326], ["O", 0.2454, 0.3231, 0.6603], ["O", 0.3051, 0.8722, 0.431], ["O", 0.4437, 0.2224, 0.6532], ["O", 0.6974, 0.0555, 0.8934], ["Si", 0.8777, 0.6534, 0.6878], ["N", 0.9043, 0.7703, 0.6644], ["O", 0.2235, 0.4236, 0.5669], ["N", 0.4866, 0.6687, 0.517], ["N", 0.2089, 0.6883, 0.9124], ["N", 0.0178, 0.5423, 0.4839], ["Si", 0.5614, 0.4584, 0.6976], ["O", 0.643, 0.515, 0.5262], ["N", 0.1792, 0.1972, 0.551], ["N", 0.3572, 0.4151, 0.9851], ["N", 0.1169, 0.2974, 0.8821], ["N", 0.8773, 0.3853, 0.9688], ["Si", 0.2023, 0.1945, 0.6643], ["O", 0.0736, 0.1848, 0.6762], ["N", 0.4756, 0.6939, 0.787], ["N", 0.6228, 0.6526, 0.4517], ["N", 0.0567, 0.854, 0.7761], ["N", 0.8614, 0.0294, 0.9446], ["O", 0.7661, 0.6909, 0.7166], ["N", 0.3501, 0.7224, 0.8629], ["O", 0.3494, 0.5985, 0.7314], ["N", 0.4125, 0.2287, 0.573], ["N", 0.4111, 0.4138, 0.6147], ["Si", 0.7048, 0.409, 0.765], ["Si", 0.7861, 0.0264, 0.7316], ["N", 0.2509, 0.9189, 0.8842], ["N", 0.5663, 0.5908, 0.7132], ["N", 0.4353, 0.4318, 0.5429], ["O", 0.1267, 0.0676, 0.8291], ["N", 0.0901, 0.8875, 0.4736], ["N", 0.6923, 0.0638, 0.7641], ["Si", 0.38, 0.3444, 0.6571], ["N", 0.2001, 0.6938, 0.457], ["O", 0.3524, 0.6126, 0.5773], ["O", 0.0599, 0.9283, 0.9678], ["Si", 0.259, 0.2802, 0.8714], ["O", 0.8853, 0.9394, 0.7608], ["Si", 0.4565, 0.1408, 0.5391], ["O", 0.0462, 0.3695, 0.5308], ["Si", 0.8968, 0.2357, 0.7595], ["Si", 0.1196, 0.6394, 0.4902], ["Si", 0.5128, 0.5262, 0.5137], ["O", 0.826, 0.5572, 0.6608], ["Si", 0.8562, 0.075, 0.5372], ["O", 0.6241, 0.3522, 0.8739], ["Si", 0.8015, 0.8177, 0.5393], ["N", 0.9073, 0.6866, 0.7778], ["N", 0.9019, 0.6556, 0.8756], ["Si", 0.1031, 0.37, 0.7606], ["N", 0.6582, 0.7046, 0.6487], ["N", 0.2606, 0.3437, 0.4946], ["Si", 0.6027, 0.1763, 0.4922], ["N", 0.2078, 0.415, 0.7362], ["N", 0.598, 0.9194, 0.5887], ["N", 0.4343, 0.9882, 0.6389], ["O", 0.5746, 0.0865, 0.8341], ["O", 0.7611, 0.5307, 0.7643], ["O", 0.7853, 0.0765, 0.5772]]}, "definitions": "The barrier for holes is the channel's valence edge less the insulator's, and that for electrons is the insulator's conduction edge less the channel's. By our own rule, the glass's valence edge passes over one filled level for every 20 anions, which in oxides usually puts it 0.2 to 0.7 eV under the highest, and with nitrogen can put it further. Its conduction edge passes over up to as many empty levels that are spread over fewer than ten atoms.", "run_times": ["r²SCAN and HSE06 on the channel's crystal in our DFT code (8 atoms): 118 s on 16 vCPUs (AMD EPYC).", "melt, quench and vibrations of the glass with PET-MAD, 6 runs (125 atoms): 1,807 to 3,124 s each on 4 vCPUs (AMD EPYC).", "r²SCAN relaxation of the glass in our DFT code, 5 runs (125 atoms): 89 to 434 s each on 16 vCPUs (AMD EPYC).", "levels of the glass in our DFT code, once with HSE06 and twice with dielectric-dependent PBE0, 5 runs (125 atoms): 281 to 481 s each on 16 vCPUs (AMD EPYC, Intel Xeon).", "r²SCAN relaxation of the glass in our DFT code, with no result: 279 s on 16 vCPUs (AMD EPYC).", "melt and quench of the insulator on the channel with PET-MAD, 10 runs (277 atoms): 566 to 2,884 s each on 16 vCPUs (AMD EPYC, Intel Xeon).", "r²SCAN relaxation of the stack in our DFT code, 10 runs (277 atoms): 284 to 769 s each on 16 vCPUs (AMD EPYC, Intel Xeon)."]}